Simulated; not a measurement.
{"formula": "ScRu6Ga5", "space_group": "Immm", "property": "relaxed structure and formation energy", "method": {"name": "r²SCAN", "program": "dft", "known_error": "On alloys and other crystals with few anions or none in our tests, it missed measured formation enthalpies by 0.05 eV per atom and volumes by 1.5% on average. Its competing phases and elements may have used any of our builds. Put on one zero, their energies agreed within 0.13 meV per atom in nine of ten, but about one magnetic run in fifty ended in another state."}, "notes": ["A learned potential took the relaxation's first steps, and DFT finished it. No distortion of lower symmetry was looked for, except any that an order of spins or orbitals brings, so the crystal may be unstable against one.", "The hull is built from a list of measured and predicted phases of these elements, in the same method. Most of those were relaxed by a learned potential and then loosely by DFT, which in a few left the potential's cell as it was.", "In our tests the cohesive energies of 22 transition metals missed by 0.4 eV per atom on average, and a compound carries its elements' errors in proportion.", "The states at the Fermi level are averaged over about 0.1 eV.", "A label such as Ru1 counts that element's sites, in the structure's order.", "The formation energy is relative to hcp Sc (ferromagnetic in r²SCAN, unlike the real metal; the moments lower that metal by about 40 meV per Sc atom), hcp Ru and α-Ga.", "The calculation leaves out spin–orbit coupling, which is strong on Ru, and can change or remove the moments, and with them the order and any gap."], "caution": "Some of these results are doubtful; see the notes after them.", "structure": {"cell": {"a": 4.301, "b": 6.064, "c": 12.837}, "sites": [["Sc", "2a", 0, 0, 0], ["Ru", "4h", 0, 0.2322, 0.5], ["Ru", "8l", 0, 0.2606, 0.1736], ["Ga", "2d", 0.5, 0, 0.5], ["Ga", "4i", 0, 0, 0.3311], ["Ga", "4j", 0.5, 0, 0.1571]], "relaxed_in": "r²SCAN", "before_relaxation": {"source": "a guess, made by putting other elements into another crystal's structure, and relaxing or resizing it with learned potentials", "space_group": "Immm", "cell": {"a": 4.296, "b": 6.07, "c": 12.839}, "sites": [["Sc", "2a", 0, 0, 0], ["Ru", "4h", 0, 0.2326, 0.5], ["Ru", "8l", 0, 0.2605, 0.1739], ["Ga", "2d", 0.5, 0, 0.5], ["Ga", "4i", 0, 0, 0.3313], ["Ga", "4j", 0.5, 0, 0.1578]]}}, "values": {"formation_energy_eV_per_atom": -0.425, "energy_above_hull_meV_per_atom": 0, "cohesive_energy_eV_per_atom": 5.09, "band_gap_eV": 0.0, "states_at_fermi_level_per_eV_per_atom": 0.73, "unenhanced_sommerfeld_coefficient_mJ_per_K2_per_mol_of_atoms": 1.73, "density_g_per_cm3": 9.92, "volume_Å3_per_atom": 13.95, "magnetic_order": "ferromagnetic", "kind_of_order_is_decided_in_this_method": false, "net_moment_μB_per_formula_unit": 1.75, "dimensions_of_bonding": 3, "is_polar": false, "nearest_neighbours_Å": {"Ru–Ga": 2.57, "Sc–Ru": 2.69}, "neighbours": {"Sc": "8 Ru (4 at 2.69 and 4 at 2.73 Å) and 6 Ga (4 at 2.95 and 2 at 3.03 Å)", "Ru1": "6 Ga (2 at 2.57, 2 at 2.58 and 2 at 2.59 Å), 2 Sc at 2.69 Å and 5 Ru (1 at 2.82 and 4 at 3.10 Å)", "Ru2": "7 Ga at 2.57 to 2.68 Å, 1 Sc at 2.73 Å and 6 Ru at 2.90 to 3.16 Å", "Ga1": "8 Ru (4 at 2.57 and 4 at 2.66 Å), 2 Sc at 3.03 Å and 4 Ga at 3.05 Å", "Ga2": "8 Ru (2 at 2.57, 2 at 2.58 and 4 at 2.60 Å) and 6 Ga (2 at 3.04, 2 at 3.05 and 2 at 3.10 Å)", "Ga3": "8 Ru (2 at 2.59, 2 at 2.61 and 4 at 2.68 Å), 2 Sc at 2.95 Å and 4 Ga (2 at 3.04 and 2 at 3.10 Å)"}, "lowest_mixture_of_other_formulas": [{"formula": "ScRu3Ga2", "space_group": "P-3m1", "share_of_atoms": 0.5, "formation_energy_eV_per_atom": -0.488, "structure_is_by_analogy": true}, {"formula": "RuGa2", "space_group": "Fddd", "share_of_atoms": 0.375, "formation_energy_eV_per_atom": -0.439, "structure_is_from": "the Materials Project"}, {"formula": "Ru", "share_of_atoms": 0.125}], "energy_above_that_mixture_meV_per_atom": -16}, "notes_on_the_results": {"notes": ["Learned potentials relaxed some other structures of this formula and put them higher, and DFT didn't calculate them, so one may still be lower. The nearest is in space group Cmmm, and is estimated to lie about 15 meV per atom higher.", "The relaxed crystal is itself among the listed phases, one built by analogy with a form of VRu₆Ga₅.", "The magnetic order is undecided, since the lowest states are too close to rank with confidence. DFT often gives a metal weak moments that the real one lacks, so this one's may not be real."]}, "run_times": {"relaxation_and_ground_state": ["The learned potential PET-MAD, first guess at the structure, which DFT may not use (12 atoms): 15 s on 4 vCPUs (AMD EPYC).", "r²SCAN single point, 10 runs (12 atoms): from 7 s (192 k-points, light settings) to 48 s (192 k-points, spin-polarised, light settings) on 4 vCPUs (AMD EPYC), summing to 4.2 min.", "r²SCAN single point, 5 runs (12 atoms, spin-polarised): from 13 s to 40 s (both of those: 192 k-points, light settings) on 16 vCPUs (Intel Xeon), summing to 2.2 min.", "r²SCAN relaxation (12 atoms, 240 k-points, spin-polarised, 4 steps): 20 s on 16 vCPUs (Intel Xeon).", "r²SCAN single point (12 atoms, 192 k-points, spin-polarised, light settings): 68 s on 4 vCPUs (AMD EPYC).", "r²SCAN single point, 15 runs (spin-polarised, light settings): from 35 s (24 atoms, 120 k-points) to 2.9 min (24 atoms, 96 k-points) on 16 vCPUs, summing to 20 min.", "r²SCAN single point with band energies (12 atoms, 540 k-points, bands at 220 k-points, spin-polarised): 32 s on 16 vCPUs (Intel Xeon).", "Together these used 6.4 vCPU-hours."]}}